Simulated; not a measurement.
{"subject": "A step of wet etching: the Si–Si bond of Si(OH)₃–SiF₃, attacked in water by water, with 3 further water molecules", "context": "The cluster is a free molecule that stands for one site of silicon, with no lattice to hold it. The etchant is met in rinses and every aqueous bath. Clusters and etchants are crossed systematically, so this needn't be a workable etch, and one step's rate isn't a film's etch rate.", "cluster_smiles": "O[Si:1](O)(O)[Si:2](F)(F)F", "etchant_smiles": "[OH2:3]", "numbered_atoms": "1 is the centre, 2 leaves it, and 3 or an atom like it attacks. Protons on N, O, S and halogens are free to move, so the names are of the starting forms.", "total_charge": 0, "method": {"search": "A learned potential (OrbMol-v2), with a correction for the solvent that we fitted to DFT, searched at random for the complexes, intermediates and saddles, with protons passing directly or by way of the other molecules. It kept only paths on which the named etchant breaks the named bond, though a water may bind the centre too, and which leave the cluster's other bonds whole. So an attack by another of the molecules, on another bond or on a capping group may be faster. Most of that search ran on a quicker network that we taught to copy the potential, which then refined the lowest. All structures are closed shells, so no path by way of radicals, or of the solid's own electrons and holes, was searched.", "structures_and_vibrations": "B3LYP-D4 in PySCF, in a C-PCM continuum of water with SMD's radii (but at least 2 Å for metals), then converged the lowest candidates, followed each saddle downhill to both its ends by relaxations in short steps, and gave the vibrations, by differences of its forces. Its basis is def2-SVP on H to F, and def2-TZVP on heavier atoms without the main groups' f functions, with diffuse functions on N, chalcogens and halogens. Every structure, vibration and energy here is from DFT or beyond. ", "energies": "Final energies are single points by PySCF, in the def2-TZVPD basis with density fitting, in SMD's continuum of water at 25 °C, with SMD18's radii for Br and I and at least 2 Å for each metal. Elements past Kr have def2's scalar-relativistic core potentials, and there is no other relativity, no spin–orbit coupling and no counterpoise correction. The second continuum is C-PCM, with 1.2 times the van der Waals radii (1.32 Å for H, and at least 2.4 Å for metals) and no surface tensions. The values in a vacuum are on the same structures. There most ions with two or more negative charges don't bind their last electrons, which only the basis holds in. CCSD(T) is a composite estimate of its basis limit in a vacuum, with ωB97M-V's solvation energy added: Hartree–Fock in quadruple zeta, MP2's correlation extrapolated from triple and quadruple zeta (both by PySCF), and Psi4's DLPNO-CCSD(T) less its local MP2 in triple zeta, with its normal cut-offs, but for a tight one on pairs and looser ones on triples. The bases are jun-cc-pV(n+d)Z for H, B to F and Al to Cl, cc-pwCVnZ for the d block, and aug-cc-pwCVnZ less its highest diffuse shell for the heavier p block, with core potentials from Cu on. The d block's outer cores and the heavier p block's d shells are correlated, and other cores are frozen. On 14 small reactions of ours, the local approximation was 0.014 eV (0.6% of their mean size) from canonical CCSD(T) on average, and at most 0.04 eV (3%), and bound every complex a little too weakly.", "charges_and_bond_orders": "Charges, Wiberg's bond orders (both in intrinsic atomic orbitals) and frontier levels are ωB97M-V's in SMD. Atoms are numbered by their lines in that point's own structure, and angles are in degrees.", "free_energies": "A free energy adds to each method's energy the zero-point and thermal terms of a rigid rotor and harmonic oscillator, with Grimme's free-rotor entropy for soft modes, at 1 mol/L. Each state is the lowest arrangement that was found for it, with no symmetry number or entropy of conformers, so values are for one bond. Changes of conformer and of hydrogen bonds, the moves of protons away from an intermediate's centre or within the reactants' and products' complexes, and a metal's uptake of water are all taken to be fast.", "barriers_and_rates": "The barrier is the largest rise in free energy along the path, from the separate reactants, their complex, or any intermediate that is reached before that rise's top. B3LYP-D4, with estimated thermal terms, judges which minima off the path are so reached. But where such a minimum seemed deep enough to raise the barrier, and its way in lay within about 30 kJ/mol of that top, ωB97M-V at 25 °C settles it for all methods. Every method's barrier is along the path that is lowest by ωB97M-V, which needn't be its own lowest. Rates are Eyring's, with no tunnelling or recrossing. The continuum is that of pure water at 25 °C at every temperature, which is a rough stand-in for a hot or concentrated bath, and its own entropy is counted in the energy. Bringing molecules together costs a gas's entropy here, so a barrier from the separate reactants probably grows too fast with temperature, by roughly 15 kJ/mol in 100 K, and these rates give no reliable activation energy."}, "known_errors": "These calculations missed their check against measurements, in every method. On 31 measured rates of molecules in water, ωB97M-V's barriers are 13 kJ/mol (17%) off on average, which is over a hundredfold in rate. It orders 49 of 53 clearly different pairs of molecules' rates rightly, but its differences are about as far off as the measured ones are large. Against 19 etch rates of Si, Ge and their compounds, each taken as one site's barrier, it's 27 kJ/mol (30%) off, and orders only 16 of 21 clear pairs rightly, so it doesn't predict selectivities. Its 22 activation energies are 30 kJ/mol (51%) too low on average. No molecule tested an oxidation, fluoride's attack on Si, or any bond of Si or Ge but Si–O, and nothing tested HfO₂, ZrO₂, a low-k film or any III–V compound but AlN. For Si–Si and Si–H bonds, ωB97M-V's barriers are 4 kJ/mol (5%) off on average against five etch rates of silicon, in baths with no oxidant. In our own tests, three new searches in place of the one, with an earlier and less thorough way of following them up, moved 102 barriers by 4 kJ/mol (6%) on average, 13 of them by over 10, and by at most 26. Converging and vibrating the structures again in a triple-zeta basis on every atom moved 21 smaller cases' barriers by 1.2 kJ/mol (1.4%) on average, and by at most 4. The forces leave out the grid's response. Adding it, on a finer grid, moved 34 structures' free energies by 0.3 kJ/mol on average (0.4% of a typical barrier), and by at most 3.", "separate_reactants": {"about": "The zero of every level is the cluster alone at 1 mol/L, and the etchant together with its waters at 13.8 mol/L, which is pure water's 55.3 shared among such clusters, each in the continuum.", "cluster": {"centre": "Si2", "centre's_charge": 1.54, "centre's_neighbours": [{"atoms": "Si2–Si5", "group": "Si(F)(F)(F), which leaves", "length_ang": 2.335, "bond_order": 0.81, "charge": 1.6}, {"atoms": "Si2–O1", "group": "OH", "length_ang": 1.63, "bond_order": 0.78, "charge": -0.9, "hydrogen_bonds_accepted": 0, "angle_from_the_leaving_atom": 102}, {"atoms": "Si2–O3", "group": "OH", "length_ang": 1.631, "bond_order": 0.75, "charge": -0.91, "hydrogen_bonds_accepted": 0, "angle_from_the_leaving_atom": 111}, {"atoms": "Si2–O4", "group": "OH", "length_ang": 1.631, "bond_order": 0.75, "charge": -0.91, "hydrogen_bonds_accepted": 0, "angle_from_the_leaving_atom": 111}], "highest_filled_eV": -11.007, "lowest_empty_eV": 0.698}, "etchant_with_its_waters": {"molecules": "4 H₂O", "highest_filled_eV": -11.552}}, "mechanism": "associative: the centre takes a new group, and the bond breaks afterwards", "lowest_path_found": [{"point": "the reactants' complex", "molecules": "Si₂H₃O₃F₃ + 4 H₂O", "free_energy_at_25_C_kJ_per_mol": {"ωB97M-V": 4.5, "PBE0-D3(BJ)": -0.7, "r²SCAN-D4": -2.2, "LC-ωPBE-D3(BJ)": 5.2, "ωB97M-V in C-PCM": 6.9}, "energy_without_thermal_terms_by_ωB97M-V_kJ_per_mol": -45.5, "centre": "Si2", "centre's_charge": 1.55, "centre's_neighbours": [{"atoms": "Si2–Si5", "group": "Si(F)(F)(F), which leaves", "length_ang": 2.342, "bond_order": 0.78, "charge": 1.55}, {"atoms": "Si2–O1", "group": "OH", "length_ang": 1.617, "bond_order": 0.8, "charge": -0.93, "hydrogen_bonds_accepted": 0, "angle_from_the_leaving_atom": 110}, {"atoms": "Si2–O3", "group": "OH", "length_ang": 1.626, "bond_order": 0.77, "charge": -0.92, "hydrogen_bonds_accepted": 0, "angle_from_the_leaving_atom": 109}, {"atoms": "Si2–O4", "group": "OH", "length_ang": 1.638, "bond_order": 0.72, "charge": -0.92, "hydrogen_bonds_accepted": 1, "angle_from_the_leaving_atom": 105}]}, {"point": "saddle 1", "what": "Between the two ends of its descents, Si2–O12 forms.", "unstable_mode_per_cm": "133i", "that_mode_mostly_changes": ["Si2–O12"], "free_energy_at_25_C_kJ_per_mol": {"ωB97M-V": 28.3, "PBE0-D3(BJ)": 36.1, "r²SCAN-D4": 32.9, "LC-ωPBE-D3(BJ)": 35.6, "ωB97M-V in C-PCM": 32.1}, "energy_without_thermal_terms_by_ωB97M-V_kJ_per_mol": -24.3, "centre": "Si2", "centre's_charge": 1.5, "centre's_neighbours": [{"atoms": "Si2–Si5", "group": "Si(F)(F)(F), which leaves", "length_ang": 2.35, "bond_order": 0.8, "charge": 1.57}, {"atoms": "Si2–O1", "group": "OH", "length_ang": 1.634, "bond_order": 0.77, "charge": -0.92, "hydrogen_bonds_accepted": 0, "angle_from_the_leaving_atom": 97}, {"atoms": "Si2–O3", "group": "OH", "length_ang": 1.651, "bond_order": 0.73, "charge": -0.91, "hydrogen_bonds_accepted": 0, "angle_from_the_leaving_atom": 96}, {"atoms": "Si2–O4", "group": "OH", "length_ang": 1.651, "bond_order": 0.73, "charge": -0.91, "hydrogen_bonds_accepted": 0, "angle_from_the_leaving_atom": 96}, {"atoms": "Si2–O12", "group": "OH₂", "length_ang": 2.334, "bond_order": 0.19, "charge": -0.76, "hydrogen_bonds_accepted": 0, "angle_from_the_leaving_atom": 176}]}, {"point": "intermediate 1", "what": "an adduct", "molecules": "Si₂H₅O₄F₃ + 3 H₂O", "free_energy_at_25_C_kJ_per_mol": {"ωB97M-V": 24.8, "PBE0-D3(BJ)": 32.5, "r²SCAN-D4": 29.8, "LC-ωPBE-D3(BJ)": 32.1, "ωB97M-V in C-PCM": 32.9}, "energy_without_thermal_terms_by_ωB97M-V_kJ_per_mol": -30.9, "centre": "Si2", "centre's_charge": 1.52, "centre's_neighbours": [{"atoms": "Si2–Si5", "group": "Si(F)(F)(F), which leaves", "length_ang": 2.381, "bond_order": 0.75, "charge": 1.51}, {"atoms": "Si2–O1", "group": "OH", "length_ang": 1.669, "bond_order": 0.7, "charge": -0.92, "hydrogen_bonds_accepted": 0, "angle_from_the_leaving_atom": 91}, {"atoms": "Si2–O3", "group": "OH", "length_ang": 1.657, "bond_order": 0.73, "charge": -0.93, "hydrogen_bonds_accepted": 0, "angle_from_the_leaving_atom": 91}, {"atoms": "Si2–O4", "group": "OH", "length_ang": 1.669, "bond_order": 0.7, "charge": -0.92, "hydrogen_bonds_accepted": 0, "angle_from_the_leaving_atom": 91}, {"atoms": "Si2–O12", "group": "OH₂", "length_ang": 1.968, "bond_order": 0.36, "charge": -0.71, "hydrogen_bonds_accepted": 0, "angle_from_the_leaving_atom": 178}]}, {"point": "saddle 2", "what": "Between the two ends of its descents, Si2–Si5 breaks and H21 moves from O11 to O12.", "unstable_mode_per_cm": "70i", "that_mode_mostly_changes": ["Si2–Si5"], "free_energy_at_25_C_kJ_per_mol": {"ωB97M-V": 50.6, "PBE0-D3(BJ)": 58.2, "r²SCAN-D4": 58.4, "LC-ωPBE-D3(BJ)": 65.6, "ωB97M-V in C-PCM": 57.9}, "energy_without_thermal_terms_by_ωB97M-V_kJ_per_mol": 5.9, "centre": "Si2", "centre's_charge": 1.82, "centre's_neighbours": [{"atoms": "Si2–Si5", "group": "Si(F)(F)(F), which leaves", "length_ang": 3.12, "bond_order": 0.3, "charge": 1.13}, {"atoms": "Si2–O1", "group": "OH", "length_ang": 1.635, "bond_order": 0.75, "charge": -0.9, "hydrogen_bonds_accepted": 0, "angle_from_the_leaving_atom": 83}, {"atoms": "Si2–O3", "group": "OH", "length_ang": 1.634, "bond_order": 0.76, "charge": -0.9, "hydrogen_bonds_accepted": 0, "angle_from_the_leaving_atom": 84}, {"atoms": "Si2–O4", "group": "OH", "length_ang": 1.648, "bond_order": 0.72, "charge": -0.88, "hydrogen_bonds_accepted": 1, "angle_from_the_leaving_atom": 84}, {"atoms": "Si2–O11", "group": "OH₂", "length_ang": 1.722, "bond_order": 0.55, "charge": -0.74, "hydrogen_bonds_accepted": 0, "angle_from_the_leaving_atom": 178}], "other_changing_bonds": [{"atoms": "O11–H21", "length_ang": 1.061, "bond_order": 0.58}, {"atoms": "O12–H21", "length_ang": 1.429, "bond_order": 0.24}]}, {"point": "intermediate 2", "what": "an intermediate with the bond broken and a new group on the centre", "molecules": "SiH₄O₄ + SiF₃⁻ + H₃O⁺ + 2 H₂O", "free_energy_at_25_C_kJ_per_mol": {"ωB97M-V": 10.2, "PBE0-D3(BJ)": 18.6, "r²SCAN-D4": 19.1, "LC-ωPBE-D3(BJ)": 32.1, "ωB97M-V in C-PCM": 25.0}, "energy_without_thermal_terms_by_ωB97M-V_kJ_per_mol": -46.5, "centre": "Si2", "centre's_charge": 1.95, "centre's_neighbours": [{"atoms": "Si2–Si5", "group": "Si(F)(F)(F), which leaves", "length_ang": 4.189, "bond_order": 0, "charge": 1.05}, {"atoms": "Si2–O1", "group": "OH", "length_ang": 1.631, "bond_order": 0.76, "charge": -0.91, "hydrogen_bonds_accepted": 0, "angle_from_the_leaving_atom": 151}, {"atoms": "Si2–O3", "group": "OH", "length_ang": 1.626, "bond_order": 0.77, "charge": -0.93, "hydrogen_bonds_accepted": 0, "angle_from_the_leaving_atom": 48}, {"atoms": "Si2–O4", "group": "OH", "length_ang": 1.624, "bond_order": 0.77, "charge": -0.93, "hydrogen_bonds_accepted": 0, "angle_from_the_leaving_atom": 86}, {"atoms": "Si2–O12", "group": "OH", "length_ang": 1.663, "bond_order": 0.68, "charge": -0.87, "hydrogen_bonds_accepted": 1, "angle_from_the_leaving_atom": 85}]}, {"point": "saddle 3", "what": "Between the two ends of its descents, H19 moves from O10 to Si5.", "unstable_mode_per_cm": "865i", "that_mode_mostly_changes": ["O10–H19", "Si5–H19"], "free_energy_at_25_C_kJ_per_mol": {"ωB97M-V": 11.2, "PBE0-D3(BJ)": 15.0, "r²SCAN-D4": 7.3, "LC-ωPBE-D3(BJ)": 26.3, "ωB97M-V in C-PCM": 16.9}, "energy_without_thermal_terms_by_ωB97M-V_kJ_per_mol": -34.2, "centre": "Si2", "centre's_charge": 1.95, "centre's_neighbours": [{"atoms": "Si2–Si5", "group": "Si(F)(F)(F), which leaves", "length_ang": 4.211, "bond_order": 0, "charge": 1.3}, {"atoms": "Si2–O1", "group": "OH", "length_ang": 1.626, "bond_order": 0.76, "charge": -0.91, "hydrogen_bonds_accepted": 1, "angle_from_the_leaving_atom": 66}, {"atoms": "Si2–O3", "group": "OH", "length_ang": 1.652, "bond_order": 0.7, "charge": -0.88, "hydrogen_bonds_accepted": 1, "angle_from_the_leaving_atom": 77}, {"atoms": "Si2–O4", "group": "OH", "length_ang": 1.63, "bond_order": 0.77, "charge": -0.92, "hydrogen_bonds_accepted": 0, "angle_from_the_leaving_atom": 70}, {"atoms": "Si2–O11", "group": "OH", "length_ang": 1.633, "bond_order": 0.76, "charge": -0.91, "hydrogen_bonds_accepted": 0, "angle_from_the_leaving_atom": 171}], "other_changing_bonds": [{"atoms": "Si5–H19", "length_ang": 1.874, "bond_order": 0.49}, {"atoms": "O10–H19", "length_ang": 1.18, "bond_order": 0.41}]}, {"point": "the products' complex", "molecules": "SiH₄O₄ + SiHF₃ + 3 H₂O", "free_energy_at_25_C_kJ_per_mol": {"ωB97M-V": -112.3, "PBE0-D3(BJ)": -92.6, "r²SCAN-D4": -110.6, "LC-ωPBE-D3(BJ)": -96.3, "ωB97M-V in C-PCM": -112.3}, "energy_without_thermal_terms_by_ωB97M-V_kJ_per_mol": -160.1, "centre": "Si2", "centre's_charge": 1.94, "centre's_neighbours": [{"atoms": "Si2–Si5", "group": "SiH(F)(F)(F), which leaves", "length_ang": 3.66, "bond_order": 0, "charge": 1.84}, {"atoms": "Si2–O1", "group": "OH", "length_ang": 1.622, "bond_order": 0.79, "charge": -0.93, "hydrogen_bonds_accepted": 0}, {"atoms": "Si2–O3", "group": "OH", "length_ang": 1.636, "bond_order": 0.72, "charge": -0.91, "hydrogen_bonds_accepted": 0}, {"atoms": "Si2–O4", "group": "OH", "length_ang": 1.632, "bond_order": 0.76, "charge": -0.91, "hydrogen_bonds_accepted": 0}, {"atoms": "Si2–O10", "group": "OH", "length_ang": 1.654, "bond_order": 0.7, "charge": -0.9, "hydrogen_bonds_accepted": 1}]}], "barrier": {"at_25_C_kJ_per_mol": {"ωB97M-V": 50.6, "PBE0-D3(BJ)": 58.8, "r²SCAN-D4": 60.6, "LC-ωPBE-D3(BJ)": 65.6, "ωB97M-V in C-PCM": 57.9}, "range_over_the_methods_kJ_per_mol": 15.0, "that_range_as_percent_of_ωB97M-V's_barrier": 30, "by_ωB97M-V_it_runs": "from the separate reactants to saddle 2", "its_parts_by_ωB97M-V_kJ_per_mol": {"energy_in_a_vacuum": 47.9, "the_continuum": -42.1, "zero_point_energy": 1.9, "thermal_enthalpy": 0.0, "minus_T_times_entropy": 42.8}, "the_same_rise_by_the_structures'_B3LYP-D4_kJ_per_mol": 53.8}, "rates": [{"celsius": 25, "barrier_by_ωB97M-V_kJ_per_mol": 50.6, "log10_of_the_rate_per_second_in_pure_water": {"ωB97M-V": 3.9, "PBE0-D3(BJ)": 2.5, "r²SCAN-D4": 2.2, "LC-ωPBE-D3(BJ)": 1.3, "ωB97M-V in C-PCM": 2.7}}, {"celsius": 80, "barrier_by_ωB97M-V_kJ_per_mol": 59.5, "log10_of_the_rate_per_second_in_pure_water": {"ωB97M-V": 4.1, "PBE0-D3(BJ)": 3.0, "r²SCAN-D4": 2.9, "LC-ωPBE-D3(BJ)": 1.9, "ωB97M-V in C-PCM": 3.0}}, {"celsius": 160, "barrier_by_ωB97M-V_kJ_per_mol": 72.5, "log10_of_the_rate_per_second_in_pure_water": {"ωB97M-V": 4.2, "PBE0-D3(BJ)": 3.3, "r²SCAN-D4": 3.3, "LC-ωPBE-D3(BJ)": 2.4, "ωB97M-V in C-PCM": 3.3}}], "another_path": {"mechanism": "associative: the centre takes a new group, and the bond breaks afterwards", "points": ["the reactants' complex", "saddle 1", "intermediate 1", {"point": "saddle 4", "what": "Between the two ends of its descents, H17 moves from O9 to O12.", "unstable_mode_per_cm": "537i", "that_mode_mostly_changes": ["O9–H17", "O12–H17"], "free_energy_at_25_C_kJ_per_mol": {"ωB97M-V": 43.3, "PBE0-D3(BJ)": 41.6, "r²SCAN-D4": 36.7, "LC-ωPBE-D3(BJ)": 46.7, "ωB97M-V in C-PCM": 49.0}, "energy_without_thermal_terms_by_ωB97M-V_kJ_per_mol": -10.4, "note": "By ωB97M-V, with the thermal terms, it lies under a neighbouring minimum, and so is no barrier from that side.", "centre": "Si2", "centre's_charge": 1.56, "centre's_neighbours": [{"atoms": "Si2–Si5", "group": "Si(F)(F)(F), which leaves", "length_ang": 2.457, "bond_order": 0.7, "charge": 1.45}, {"atoms": "Si2–O1", "group": "OH", "length_ang": 1.676, "bond_order": 0.7, "charge": -0.91, "hydrogen_bonds_accepted": 0, "angle_from_the_leaving_atom": 83}, {"atoms": "Si2–O3", "group": "OH", "length_ang": 1.689, "bond_order": 0.66, "charge": -0.88, "hydrogen_bonds_accepted": 1, "angle_from_the_leaving_atom": 94}, {"atoms": "Si2–O4", "group": "OH", "length_ang": 1.684, "bond_order": 0.67, "charge": -0.88, "hydrogen_bonds_accepted": 1, "angle_from_the_leaving_atom": 95}, {"atoms": "Si2–O9", "group": "OH", "length_ang": 1.813, "bond_order": 0.47, "charge": -0.78, "hydrogen_bonds_accepted": 1, "angle_from_the_leaving_atom": 174}], "other_changing_bonds": [{"atoms": "O9–H17", "length_ang": 1.215, "bond_order": 0.41}, {"atoms": "O12–H17", "length_ang": 1.203, "bond_order": 0.43}]}, {"point": "intermediate 3", "what": "an adduct", "molecules": "Si₂H₄O₄F₃⁻ + H₃O⁺ + 2 H₂O", "free_energy_at_25_C_kJ_per_mol": {"ωB97M-V": 45.2, "PBE0-D3(BJ)": 47.1, "r²SCAN-D4": 43.1, "LC-ωPBE-D3(BJ)": 51.1, "ωB97M-V in C-PCM": 55.3}, "energy_without_thermal_terms_by_ωB97M-V_kJ_per_mol": -11.3, "centre": "Si2", "centre's_charge": 1.56, "centre's_neighbours": [{"atoms": "Si2–Si5", "group": "Si(F)(F)(F), which leaves", "length_ang": 2.44, "bond_order": 0.7, "charge": 1.45}, {"atoms": "Si2–O1", "group": "OH", "length_ang": 1.701, "bond_order": 0.64, "charge": -0.89, "hydrogen_bonds_accepted": 1, "angle_from_the_leaving_atom": 95}, {"atoms": "Si2–O3", "group": "OH", "length_ang": 1.672, "bond_order": 0.69, "charge": -0.92, "hydrogen_bonds_accepted": 0, "angle_from_the_leaving_atom": 85}, {"atoms": "Si2–O4", "group": "OH", "length_ang": 1.685, "bond_order": 0.68, "charge": -0.92, "hydrogen_bonds_accepted": 0, "angle_from_the_leaving_atom": 85}, {"atoms": "Si2–O10", "group": "OH", "length_ang": 1.793, "bond_order": 0.51, "charge": -0.83, "hydrogen_bonds_accepted": 1, "angle_from_the_leaving_atom": 174}]}, {"point": "saddle 5", "what": "Between the two ends of its descents, Si2–Si5 breaks.", "unstable_mode_per_cm": "121i", "that_mode_mostly_changes": ["Si2–Si5"], "free_energy_at_25_C_kJ_per_mol": {"ωB97M-V": 55.6, "PBE0-D3(BJ)": 59.1, "r²SCAN-D4": 57.8, "LC-ωPBE-D3(BJ)": 68.9, "ωB97M-V in C-PCM": 64.9}, "energy_without_thermal_terms_by_ωB97M-V_kJ_per_mol": -5.4, "centre": "Si2", "centre's_charge": 1.73, "centre's_neighbours": [{"atoms": "Si2–Si5", "group": "Si(F)(F)(F), which leaves", "length_ang": 2.87, "bond_order": 0.43, "charge": 1.22}, {"atoms": "Si2–O1", "group": "OH", "length_ang": 1.666, "bond_order": 0.69, "charge": -0.87, "hydrogen_bonds_accepted": 1, "angle_from_the_leaving_atom": 85}, {"atoms": "Si2–O3", "group": "OH", "length_ang": 1.654, "bond_order": 0.73, "charge": -0.9, "hydrogen_bonds_accepted": 0, "angle_from_the_leaving_atom": 86}, {"atoms": "Si2–O4", "group": "OH", "length_ang": 1.67, "bond_order": 0.69, "charge": -0.88, "hydrogen_bonds_accepted": 1, "angle_from_the_leaving_atom": 85}, {"atoms": "Si2–O11", "group": "OH", "length_ang": 1.708, "bond_order": 0.59, "charge": -0.86, "hydrogen_bonds_accepted": 1, "angle_from_the_leaving_atom": 177}]}, "intermediate 2", "saddle 3", "the products' complex"], "barrier_at_25_C_kJ_per_mol": {"ωB97M-V": 55.6, "PBE0-D3(BJ)": 59.7, "r²SCAN-D4": 60.0, "LC-ωPBE-D3(BJ)": 68.9, "ωB97M-V in C-PCM": 64.9}}, "net_reaction": {"about": "That bond's reaction with the neutral reagent, between separate molecules in the continuum with no explicit water, each at 1 mol/L but for water, which is pure. Against eight measured equilibria, ωB97M-V's net reactions are 28 kJ/mol (109%) too favourable for the four in which HF replaces a borate's OH, and 6 (47%) off on average for the rest.", "smiles": "O + O[Si](O)(O)[Si](F)(F)F >> F[SiH](F)F + O[Si](O)(O)O", "free_energy_at_25_C_kJ_per_mol": {"ωB97M-V": -138.6, "PBE0-D3(BJ)": -120.6, "r²SCAN-D4": -134.2, "LC-ωPBE-D3(BJ)": -125.0, "CCSD(T)": -138.6, "ωB97M-V in C-PCM": -141.8}, "energy_without_thermal_terms_by_ωB97M-V_kJ_per_mol": -122.4}, "other_saddles_or_held_points": {"about": "These are the structures' own B3LYP-D4 energies, with no thermal terms, above the reactants' complex. None is on the paths above.", "list": [{"between": ["the reactants' complex", "intermediate 3"], "is_a_saddle": true, "energy_kJ_per_mol": 59.6, "changing_bonds_ang": ["Si–O 1.86", "O–H 1.26", "O–H 1.17"]}, {"between": ["intermediate 1", "an intermediate with the bond broken and a new group on the centre"], "is_a_saddle": true, "energy_kJ_per_mol": 72.0, "changing_bonds_ang": ["Si–Si 3.03"]}]}, "starts_in_the_search": 9082, "series": ["Si(OH)₃ bound to a substituted Si, in which what changes is the group that leaves", "Si(OH)₃–SiF₃ with each etchant"], "structures_ang": {"the separate cluster": ["O 1.363 -0.586 1.087", "Si 0.091 0.315 0.614", "O -1.207 0.254 1.600", "O 0.373 1.918 0.498", "Si -0.400 -0.591 -1.482", "F 0.739 -0.324 -2.577", "F -1.744 0.005 -2.119", "F -0.609 -2.180 -1.470", "H 1.799 -0.452 1.944", "H -1.542 -0.602 1.909", "H 1.137 2.242 -0.004"], "the reactants' complex": ["O -0.543 -0.859 2.225", "Si 0.301 -0.302 0.963", "O 1.837 -0.096 1.456", "O -0.396 1.044 0.342", "Si 0.283 -1.867 -0.779", "F 1.185 -1.424 -2.036", "F -1.174 -2.131 -1.406", "F 0.822 -3.332 -0.393", "O -3.136 0.716 -0.176", "O 3.391 0.985 -0.490", "O 1.096 2.205 -1.513", "O -3.135 -1.196 1.785", "H -1.531 -1.003 2.126", "H 2.482 0.287 0.807", "H 0.101 1.526 -0.388", "H -2.177 0.916 -0.093", "H -3.236 0.342 -1.065", "H 3.830 0.326 -1.052", "H 4.098 1.585 -0.203", "H 0.900 1.889 -2.408", "H 1.976 1.824 -1.291", "H -3.269 -0.519 1.074", "H -3.706 -0.916 2.517"], "saddle 1": ["O 1.268 0.205 -0.204", "Si 0.407 1.168 0.796", "O 0.205 0.709 2.369", "O -0.673 2.234 0.146", "Si 2.113 2.733 1.200", "F 1.758 3.887 2.276", "F 2.596 3.575 -0.093", "F 3.492 2.113 1.771", "O -1.909 -0.648 -2.227", "O 0.401 -1.994 -1.567", "O -0.496 -2.892 0.887", "O -1.369 -0.314 0.487", "H 0.916 -0.595 -0.668", "H -0.542 0.135 2.596", "H -1.579 1.935 -0.026", "H -1.816 0.134 -2.794", "H -2.734 -1.073 -2.512", "H 0.965 -2.319 -2.285", "H -0.412 -1.632 -1.990", "H 0.222 -2.951 1.535", "H -0.048 -2.787 0.018", "H -1.118 -1.237 0.740", "H -1.647 -0.387 -0.454"], "intermediate 1": ["O 2.110 -0.040 -1.000", "Si 0.857 0.910 -0.441", "O 0.284 0.689 1.098", "O 0.113 2.011 -1.451", "Si 2.388 2.567 0.320", "F 1.733 3.884 1.018", "F 3.366 3.237 -0.795", "F 3.456 2.090 1.452", "O -2.907 -0.094 -0.446", "O -1.622 -1.249 1.695", "O -0.147 -2.877 -0.016", "O -0.385 -0.446 -1.146", "H 1.906 -0.844 -1.503", "H -0.408 0.018 1.306", "H -0.561 1.694 -2.072", "H -3.156 0.832 -0.300", "H -2.694 -0.451 0.446", "H -1.176 -2.007 1.256", "H -1.797 -1.523 2.608", "H 0.748 -3.141 0.255", "H -0.503 -3.638 -0.503", "H -1.358 -0.252 -0.980", "H -0.247 -1.371 -0.802"], "saddle 2": ["O 0.179 1.565 1.157", "Si 0.349 0.019 0.654", "O 1.503 -0.949 1.287", "O -0.958 -0.686 -0.063", "Si -1.176 -0.631 3.297", "F -0.368 -1.453 4.499", "F -2.596 -1.500 3.331", "F -1.681 0.673 4.204", "O -2.146 0.726 -2.209", "O 2.665 -1.288 -2.006", "O 1.229 0.412 -0.772", "O 0.233 1.954 -2.451", "H -0.411 1.752 1.901", "H 1.309 -1.431 2.103", "H -1.642 -1.046 0.521", "H -2.368 0.135 -2.945", "H -1.824 0.137 -1.493", "H 3.415 -1.587 -1.464", "H 2.169 -2.097 -2.215", "H 1.804 -0.295 -1.251", "H 0.840 1.106 -1.475", "H 0.179 2.872 -2.142", "H -0.703 1.612 -2.470"], "intermediate 2": ["O -1.820 -2.413 2.718", "Si -0.988 -1.405 1.742", "O 0.558 -1.865 1.949", "O -1.323 0.134 2.137", "Si 2.622 0.070 0.211", "F 2.711 -0.064 -1.477", "F 2.157 1.702 0.213", "F 4.249 0.344 0.454", "O -1.349 0.517 -1.457", "O 0.517 0.124 -3.131", "O -0.545 2.133 0.397", "O -1.442 -1.556 0.150", "H -2.781 -2.314 2.789", "H 1.249 -1.352 1.443", "H -1.048 0.882 1.556", "H -1.417 -0.323 -0.901", "H -0.589 0.375 -2.152", "H 0.634 0.870 -3.742", "H 1.352 0.067 -2.622", "H 0.433 2.180 0.366", "H -1.052 1.240 -0.806", "H -1.259 -2.393 -0.306", "H -0.869 3.045 0.470"], "saddle 3": ["O 0.649 0.491 1.059", "Si 1.910 0.006 0.154", "O 1.612 -1.607 -0.042", "O 2.030 0.812 -1.258", "Si -1.794 -0.037 -1.849", "F -2.778 -0.148 -3.158", "F -0.465 0.662 -2.566", "F -2.425 1.325 -1.146", "O -0.650 2.749 0.648", "O -0.995 -2.339 -0.017", "O 3.371 0.261 0.835", "O -1.186 -1.154 2.300", "H 0.219 1.384 0.909", "H 2.286 -2.162 -0.465", "H 1.249 0.825 -1.840", "H -0.130 3.436 0.202", "H -1.333 2.491 0.004", "H -0.005 -2.255 -0.076", "H -1.377 -1.494 -0.747", "H 3.560 -0.122 1.705", "H -1.200 -1.976 0.909", "H -0.539 -0.481 1.980", "H -2.009 -0.667 2.458"], "the products' complex": ["O -1.664 -1.902 -0.345", "Si -1.397 -0.350 -0.732", "O -1.055 0.612 0.546", "O -2.781 0.148 -1.438", "Si -0.300 3.034 0.129", "F -1.463 2.846 -0.952", "F -0.911 3.120 1.598", "F 0.160 4.552 -0.142", "O 2.124 -1.080 -0.181", "O -0.081 -0.192 -1.722", "O 0.539 -3.314 0.277", "O 0.908 -0.201 2.131", "H -0.879 -2.465 -0.095", "H -0.362 0.301 1.201", "H -2.873 1.090 -1.647", "H 0.887 2.220 -0.036", "H 1.548 -0.673 -0.863", "H -0.094 -0.652 -2.576", "H 1.524 -0.470 1.411", "H 1.239 -2.631 0.161", "H 0.565 -3.544 1.219", "H 3.034 -1.004 -0.507", "H 1.332 0.555 2.565"], "saddle 4": ["O 0.353 -1.681 2.128", "Si 0.001 -0.882 0.697", "O 0.938 -1.170 -0.678", "O -1.234 0.256 0.567", "Si -1.469 -2.816 0.329", "F -2.604 -2.742 -0.841", "F -2.362 -3.282 1.607", "F -0.694 -4.199 -0.055", "O 1.093 0.497 1.137", "O -1.293 2.930 -0.152", "O 1.735 0.868 -2.386", "O 1.307 2.434 -0.294", "H 0.930 -1.236 2.770", "H 0.738 -1.955 -1.208", "H -2.098 -0.063 0.273", "H 1.996 0.236 1.375", "H 1.204 1.481 0.433", "H -1.362 2.006 0.185", "H -1.563 3.495 0.588", "H 1.443 0.088 -1.857", "H 1.100 0.934 -3.116", "H 0.375 2.798 -0.318", "H 1.467 2.002 -1.185"], "intermediate 3": ["O -1.316 -0.349 1.214", "Si -0.337 0.951 0.718", "O 1.191 0.601 0.137", "O -0.904 2.519 0.963", "Si 0.785 1.228 2.866", "F 1.638 -0.043 3.444", "F -0.091 1.635 4.187", "F 1.926 2.398 2.883", "O -0.560 -1.146 -2.272", "O -1.044 0.856 -0.927", "O 1.973 -0.448 -2.445", "O -0.917 -2.679 -0.220", "H -1.318 -0.564 2.158", "H 1.336 0.371 -0.803", "H -1.363 2.934 0.216", "H -0.674 -1.876 -1.572", "H 0.423 -1.039 -2.443", "H -1.999 1.020 -0.963", "H -0.814 -0.245 -1.717", "H 2.209 0.100 -3.210", "H 2.700 -1.084 -2.348", "H -1.129 -1.913 0.369", "H -1.717 -3.227 -0.236"], "saddle 5": ["O 0.539 1.011 0.880", "Si 0.785 -0.598 0.524", "O 2.063 -1.437 1.154", "O -0.488 -1.452 -0.137", "Si -0.508 -1.082 3.041", "F -1.008 0.234 3.912", "F 0.309 -1.891 4.230", "F -1.916 -1.953 3.047", "O -1.833 -0.412 -2.331", "O -0.131 2.986 -0.947", "O 1.548 -0.232 -0.959", "O 0.204 1.109 -2.661", "H 0.068 1.223 1.697", "H 1.963 -1.852 2.022", "H -1.116 -1.873 0.468", "H -1.429 -0.886 -1.564", "H -1.963 -1.086 -3.016", "H 0.532 3.693 -0.979", "H 0.153 2.388 -0.214", "H 2.040 -0.961 -1.366", "H 0.824 0.557 -2.047", "H 0.030 1.951 -2.101", "H -0.665 0.562 -2.653"]}, "run_times": ["search by a learned potential (OrbMol-v2) plus a model of solvation, 3 runs (11 to 23 atoms): 85 to 1,744 s each on 16 vCPUs (AMD EPYC, Intel Xeon).", "convergence of saddles, with the descents to their ends, by B3LYP-D4 in C-PCM water, in PySCF, 9 runs (23 atoms): 671 to 3,748 s each on 8 vCPUs (AMD EPYC, Intel Xeon).", "relaxation of the lowest candidates by B3LYP-D4 in C-PCM water, in PySCF, 5 runs (23 atoms): 281 to 560 s each on 8 vCPUs (AMD EPYC, Intel Xeon).", "vibrations by B3LYP-D4 in C-PCM water, in PySCF, 10 runs (23 atoms): 606 to 896 s each on 16 vCPUs (AMD EPYC, Intel Xeon).", "def2-TZVPD single points in PySCF, in four functionals in SMD water, and in ωB97M-V also in C-PCM and a vacuum, 16 runs (3 to 23 atoms): 18 to 1,059 s each on 4 vCPUs (AMD EPYC, Intel Xeon).", "relaxation of the lowest candidates by B3LYP-D4 in C-PCM water, in PySCF, 5 runs (3 to 12 atoms): 16 to 205 s each on 4 vCPUs (AMD EPYC).", "vibrations by B3LYP-D4 in C-PCM water, in PySCF, 5 runs (3 to 12 atoms): 7 to 321 s each on 4 vCPUs (AMD EPYC, Intel Xeon).", "search by a learned potential (OrbMol-v2) plus a model of solvation, 3 runs (3 to 9 atoms): 10 to 208 s each on 4 vCPUs (AMD EPYC)."]}